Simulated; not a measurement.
{"formula": "Y2Ru2Sn2C", "space_group": "C2/m", "property": "optical response and colour of a metal", "method": {"name": "r²SCAN", "program": "dft", "known_error": "In our tests on 21 metals, its reflectance near 633 nm missed the measured one by 4 percentage points in the median, but by 19 to 28 in copper, TiN and AuAl₂, and in an earlier test by 38 in VN."}, "notes": ["The spectrum is that of independent particles, without local fields or spin–orbit coupling. The free electrons' damping isn't calculated, but taken as 0.1 eV. The transitions between bands are smeared by 0.1 eV, and their lifetimes, which would smooth peaks and dips, are left out.", "A reflectance is a flat surface's at normal incidence, and the colour is that of its mirror reflection in daylight. They and ε are means over polarisations. The film is free-standing and has that mean ε, and the sunlight is AM1.5G. The sphere is far smaller than the wavelength, and a value for a range is a mean over photon energy.", "The lowest plasmon is taken as the first energy at which ε₁ rises through zero with an ε₂ under 2, or under 5 if that zero is sharp. The strongest peak of energy loss can lie far higher. Over 8 eV ε₁ often grazes zero, so the plasmon can be many eV wide, and another zero could have counted. Its energy hasn't been tested against measurement."], "values": {"unscreened_plasma_energy_of_free_electrons_eV": 3.35, "least_unscreened_plasma_energy_over_polarisations_eV": 2.35, "polarisation_of_plasmon_and_onset": "in the direction in which the crystal conducts best", "lowest_plasmon_eV": 15.81, "interband_onset_eV": null, "reflectance_percent": {"450 nm": 42, "550 nm": 42, "633 nm": 47, "650 nm": 48}, "permittivity_at_633_nm": {"ε1": 2.8, "ε2": 15}, "interband_ε2": {"0.5 eV": 38, "0.75 eV": 32, "1 eV": 26, "1.25 eV": 18, "1.5 eV": 16, "2 eV": 14, "3 eV": 12, "5 eV": 8.2}, "colour_CIELAB": {"L*": 72, "a*": 2, "b*": 1, "C*": 2}, "sunlight_absorbed_by_an_opaque_piece_percent": 50, "daylight_through_a_10_nm_film_percent": 32, "width_of_hyperbolic_range_eV": 0.0, "absorption_of_a_small_sphere_in_water_um2_per_um3": {"400 to 700 nm": 16, "700 to 1350 nm": 6.6}, "mean_interband_ε2_from_800_to_2500_nm": 25}, "structure": {"cell": {"a": 11.413, "b": 4.203, "c": 7.266, "beta": 126.53}, "sites": [["Y", "4i", 0.4523, 0, 0.7305], ["Ru", "4i", 0.1858, 0, 0.0756], ["Sn", "4i", 0.1607, 0, 0.6871], ["C", "2a", 0, 0, 0]], "relaxed_in": "r²SCAN", "starting_structure": "a calculated one from the Alexandria database"}, "ground_state": {"method": "r²SCAN", "program": "dft", "energy_above_hull_meV_per_atom": 0, "magnetic_order": "none"}, "notes_on_the_results": {"notes": ["The free electrons' plasma energy is 3.35 eV (4.2 along b, 3.3 perpendicular to the bc plane and 2.4 along c). The plasmon is given for light polarised in the direction in which the crystal conducts best. That polarisation's ε₁ first rises through zero at 2.08 eV, but with an ε₂ of 9.8 that is too damped to count as a plasmon. The lowest zero that is sharp, or has little loss, is the plasmon at 15.81 eV.", "For light polarised in the direction in which the crystal conducts best, the ε₂ of the transitions between bands is already over 1 at 0.3 eV, the lowest energy that is looked at, so no onset is given. A clear window, in which it stays under 1 just above the plasmon, is looked for only where the plasmon lies under 5 eV.", "At 633 nm, by axis, ε is −1.7 + 10i along b, 2.4 + 14i at 4° from c and 7.8 + 20i nearly perpendicular to the bc plane. Depending on the polarisation, the reflectance runs from 41 to 52%, a contrast of 10 points by the unrounded values.", "The absorption of a small sphere of it in water has no strong, clear peak between 0.5 and 5 eV, but rises to 50 μm² per μm³ by 5 eV. The sphere's plasmon needs ε₁ near −3.5 and a small ε₂.", "From 2.94 eV to 5.14 eV, ε₁ is negative for one polarisation and positive for another, and that is the widest of several such stretches. But to count as hyperbolic it has to be larger in size than ε₂ in both, and no such range is 0.05 eV wide. Within that stretch it comes nearest at 3.56 eV, where ε is −4.2 + 14i at 25° from a and 2.9 + 8.4i along b."]}, "run_times": {"this_property": ["r²SCAN single point with independent-particle optics (7 atoms, 400 k-points, 200-point k-mesh for the optics, 105 bands, k·p interpolation between the k-points): 72 s on 4 vCPUs (AMD EPYC)."]}}